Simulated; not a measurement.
{"formula": "ScPd14Te", "space_group": "P4/mmm", "property": "relaxed structure and formation energy", "method": {"name": "r²SCAN", "program": "dft", "known_error": "On alloys and other crystals with few anions or none in our tests, it missed measured formation enthalpies by 0.05 eV per atom and volumes by 1.5% on average. Its competing phases and elements may have used any of our builds. Put on one zero, their energies agreed within 0.13 meV per atom in nine of ten, but about one magnetic run in fifty ended in another state."}, "notes": ["A learned potential took the relaxation's first steps, and DFT finished it. No distortion of lower symmetry was looked for, except any that an order of spins or orbitals brings, so the crystal may be unstable against one.", "The values with spin–orbit coupling rest on a further run, with no atom moved. All the others leave it out.", "The hull is built from a list of measured and predicted phases of these elements, in the same method. Most of those were relaxed by a learned potential and then loosely by DFT, which in a few left the potential's cell as it was.", "In our tests the cohesive energies of 22 transition metals missed by 0.4 eV per atom on average, and a compound carries its elements' errors in proportion.", "The states at the Fermi level are averaged over about 0.1 eV.", "A label such as Pd1 counts that element's sites, in the structure's order.", "The formation energy is relative to hcp Sc (ferromagnetic in r²SCAN, unlike the real metal; the moments lower that metal by about 40 meV per Sc atom), fcc Pd (ferromagnetic in r²SCAN, unlike the real metal; the moments lower that metal by about 10 meV per Pd atom) and trigonal Te.", "Our list of phases has no other structure of this formula, so none was compared."], "values": {"formation_energy_eV_per_atom": -0.279, "energy_above_hull_meV_per_atom": 34, "cohesive_energy_eV_per_atom": 4.26, "band_gap_eV": 0.0, "states_at_fermi_level_per_eV_per_atom": 0.89, "unenhanced_sommerfeld_coefficient_mJ_per_K2_per_mol_of_atoms": 2.11, "density_g_per_cm3": 11.14, "volume_Å3_per_atom": 15.49, "magnetic_order": "none", "formation_energy_with_spin_orbit_eV_per_atom": -0.275, "band_gap_with_spin_orbit_eV": 0.0, "states_at_fermi_level_with_spin_orbit_per_eV_per_atom": 0.91, "dimensions_of_bonding": 3, "is_polar": false, "nearest_neighbours_Å": {"Pd–Pd": 2.78, "Sc–Pd": 2.79, "Pd–Te": 2.8}, "neighbours": {"Sc": "12 Pd (8 at 2.79 and 4 at 2.81 Å) [cuboctahedron]", "Pd1, Pd2 and Pd3": "12 Pd at 2.78 to 2.81 Å [cuboctahedron]", "Pd4": "8 Pd at 2.80 Å, 2 Sc at 2.81 Å and 2 Te at 2.81 Å", "Pd5": "10 Pd at 2.78 to 2.83 Å, 1 Sc at 2.79 Å and 1 Te at 2.80 Å", "Te": "12 Pd (8 at 2.80 and 4 at 2.81 Å) [TePd₁₂ cuboctahedron]"}, "lowest_mixture_of_other_formulas": [{"formula": "ScPd8", "space_group": "I4/mmm", "share_of_atoms": 0.562, "formation_energy_eV_per_atom": -0.417, "structure_is_from": "Alexandria"}, {"formula": "Pd5Te", "space_group": "C2/m", "share_of_atoms": 0.375, "formation_energy_eV_per_atom": -0.208, "structure_is_by_analogy": true}, {"formula": "Pd", "share_of_atoms": 0.062}], "energy_above_that_mixture_meV_per_atom": 34}, "structure": {"cell": {"a": 5.627, "c": 7.827}, "sites": [["Sc", "1a", 0, 0, 0], ["Pd", "1b", 0, 0, 0.5], ["Pd", "1d", 0.5, 0.5, 0.5], ["Pd", "2e", 0, 0.5, 0.5], ["Pd", "2f", 0, 0.5, 0], ["Pd", "8r", 0.2486, 0.2486, 0.2512], ["Te", "1c", 0.5, 0.5, 0]], "relaxed_in": "r²SCAN", "before_relaxation": {"source": "a calculated one from the Alexandria database", "space_group": "P4/mmm", "cell": {"a": 5.706, "c": 7.834}, "sites": [["Sc", "1a", 0, 0, 0], ["Pd", "1b", 0, 0, 0.5], ["Pd", "1d", 0.5, 0.5, 0.5], ["Pd", "2e", 0, 0.5, 0.5], ["Pd", "2f", 0, 0.5, 0], ["Pd", "8r", 0.2487, 0.2487, 0.2509], ["Te", "1c", 0.5, 0.5, 0]]}}, "notes_on_the_results": {"notes": ["No lower state came from starting with parallel or opposed spins."]}, "run_times": {"relaxation_and_ground_state": ["The learned potential PET-MAD, first guess at the structure, which DFT may not use (16 atoms): 14 s on 4 vCPUs (AMD EPYC).", "r²SCAN single point, 22 runs (16 atoms): from 17 s (150 k-points, light settings) to 57 s (150 k-points, spin-polarised, light settings) on 4 vCPUs (Intel Xeon), summing to 14 min.", "r²SCAN single point, 3 runs: from 18 s (16 atoms, 150 k-points, spin-polarised, light settings) to 78 s (32 atoms, 96 k-points, spin-polarised, light settings) on 16 vCPUs (Intel Xeon), summing to 2.1 min.", "r²SCAN relaxation (16 atoms, 150 k-points, 4 steps): 11 s on 16 vCPUs (Intel Xeon).", "r²SCAN single point with band energies (16 atoms, 245 k-points, bands at 108 k-points): 33 s on 16 vCPUs (Intel Xeon).", "r²SCAN single point with density of states (16 atoms, 72 k-points, 576-point k-mesh for the density of states): 16 s on 16 vCPUs (Intel Xeon).", "r²SCAN+SOC single point with density of states (16 atoms, 72 k-points, 576-point k-mesh for the density of states): 65 s on 16 vCPUs (Intel Xeon).", "Together these used 2.1 vCPU-hours."]}}